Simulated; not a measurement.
{"formula": "Cu5Zn7Ga", "space_group": "Imm2", "property": "plasma frequency and Fermi velocity", "method": {"name": "r²SCAN", "program": "The DFT code and BoltzTraP2 26.3.1", "known_error": "In our tests on 28 metals, its plasma frequencies missed the measured ones by 13% in the median and were mostly too high, most of all in the magnets Fe and FeSn, at 1.7 and 2.6 times the measured."}, "notes": ["BoltzTraP2 interpolated the bands from 7730 irreducible k-points. The sums over the Fermi surface are at 300 K, without spin–orbit coupling. The plasma frequency is Drude's, unscreened. All electrons are taken to have one mean free path λ, which isn't calculated. Correlations that make electrons heavier are left out."], "structure": {"cell": {"a": 4.9, "b": 8.412, "c": 8.628}, "sites": [["Cu", "2a", 0, 0, 0], ["Cu", "8e", 0.2455, 0.2565, 0.0029], ["Zn", "2a", 0, 0, 0.505], ["Zn", "2b", 0, 0.5, 0.1616], ["Zn", "2b", 0, 0.5, 0.8544], ["Zn", "4d", 0, 0.1726, 0.2498], ["Zn", "4d", 0, 0.1739, 0.7571], ["Ga", "2b", 0, 0.5, 0.5325]], "relaxed_in": "r²SCAN", "starting_structure": "a calculated one from the Alexandria database"}, "values": {"plasma_frequency_eV": 5.18, "rms_fermi_velocity_1e5_m_per_s": 8.93, "resistivity_times_mean_free_path_1e-16_ohm_m2": 18.0, "lowest_plasma_frequency_eV": 4.67, "highest_plasma_frequency_eV": 5.84, "resistivity_times_mean_free_path_along_best_axis_1e-16_ohm_m2": 15.0, "resistivity_times_mean_free_path_along_worst_axis_1e-16_ohm_m2": 21.7}, "ground_state": {"method": "r²SCAN", "program": "dft", "energy_above_hull_meV_per_atom": 82, "magnetic_order": "none"}, "notes_on_the_results": {"notes": ["The plasma frequency is 5.84 eV along c, 4.97 along a and 4.67 along b, with a root mean square of 5.18. On their own k-mesh, these sums have 0.18 states per eV and atom at the Fermi level.", "The resistivity times λ is 15.0 × 10⁻¹⁶ Ω m² along c, 18.6 along a and 21.7 along b, with a harmonic mean of 18.0.", "The remaining notes are on the crystal's structure and ground state.", "The crystal's relaxation began in space group Cm with 13 atoms in the primitive cell, and ended within 0.03 Å of the higher symmetry of space group Imm2."]}, "run_times": {"this_property": ["r²SCAN single point with band energies, 17 runs (13 atoms, 256 k-points): from 22 s (bands at 320 k-points) to 3.4 min (bands at 1,105 k-points) on 16 vCPUs, summing to 29 min.", "BoltzTraP2, band interpolation and Boltzmann transport, 4 runs (13 atoms, 6 bands): from 15 s (340 irreducible k-points) to 60 s (2,471 irreducible k-points) on 4 vCPUs (AMD EPYC), summing to 1.8 min.", "BoltzTraP2, band interpolation and Boltzmann transport (13 atoms, 6 bands, 7,730 irreducible k-points): 2.8 min on 32 vCPUs (Intel Xeon).", "Together these used 9.4 vCPU-hours."]}}